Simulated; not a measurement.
{"formula": "Na2LiNpCl8", "space_group": "P2/m", "property": "relaxed structure and formation energy", "method": {"name": "r²SCAN+U (U = 1 eV on Np)", "program": "dft", "known_error": "On 18 oxides and halides of Np and Pu in our tests, each left out of the fit of its elements' energies, it missed measured formation enthalpies by 0.04 eV per atom on average, but, partly against estimated enthalpies, it put some halides 0.05 to 0.27 too low."}, "notes": ["A learned potential took the relaxation's first steps, and DFT finished it. No distortion of lower symmetry was looked for, except any that an order of spins or orbitals brings, so the crystal may be unstable against one.", "The values with spin–orbit coupling rest on a further run, with no atom moved and the spins started along c. All the others leave it out.", "The hull is built from a list of measured and predicted phases of these elements, in the same method. Most of those were relaxed by a learned potential and then loosely by DFT, which in a few left the potential's cell as it was.", "The energies of the metals with a U, and of O₂, F₂ and Cl₂, each have a shift that is fitted to measured formation enthalpies.", "In our tests on halides, partly against estimated enthalpies, the method favoured trivalent Np too much, by up to 0.25 eV per atom, which bears on the energy above the hull.", "A label such as Cl1 counts that element's sites, in the structure's order.", "The formation energy is relative to bcc Na, bcc Li, Np's fitted energy and Cl₂'s fitted energy.", "Our list of phases has no other structure of this formula, so none was compared.", "The moments on neptunium are the spins alone, without the orbital moment, which opposes the spin and is usually as large or larger. The real moments on neptunium, and their order, may be quite different, or they may vanish.", "Neptunium has no stable isotope, so this crystal is radioactive.", "The formation energy isn't corrected for spin–orbit coupling.", "In our tests on NpO₂ and PuO₂, the gap in r²SCAN+U was 0.9 to 1.4 eV too narrow (against the measured gaps in McCleskey et al., J. Appl. Phys. 113, 013515, 2013).", "r²SCAN+U can choose the wrong magnetic order, or give one to a crystal that really has none."], "caution": "Some of these results are doubtful; see the notes after them.", "values": {"formation_energy_eV_per_atom": -1.824, "energy_above_hull_meV_per_atom": 102, "band_gap_eV": 0.47, "gap_is_direct": false, "least_direct_gap_eV": 0.53, "density_g_per_cm3": 2.9, "volume_Å3_per_atom": 27.33, "magnetic_order": "ferromagnetic", "kind_of_order_is_decided_in_this_method": false, "net_moment_μB_per_formula_unit": 2.0, "band_gap_with_spin_orbit_eV": 0.49, "dimensions_of_bonding": 3, "is_polar": false, "nearest_neighbours_Å": {"Li–Cl": 2.3, "Np–Cl": 2.52, "Na–Cl": 2.66}, "neighbours": {"Na": "6 Cl (2 at 2.66, 2 at 2.89 and 2 at 2.99 Å) [NaCl₆ octahedron, uneven bonds, angles 72 to 100°]", "Li": "6 Cl (2 at 2.30 and 4 at 2.95 Å, the nearest two 180° apart) [LiCl₆ octahedron, uneven bonds, angles 74 to 106°]", "Np": "6 Cl (4 at 2.52 and 2 at 2.56 Å) [NpCl₆ octahedron]", "Cl1": "1 Li at 2.30 Å and 2 Na at 2.66 Å", "Cl2": "1 Np at 2.56 Å and 2 Na at 2.89 Å", "Cl3": "1 Np at 2.52 Å, 1 Li at 2.95 Å and 1 Na at 2.99 Å"}, "shortest_distances_of_other_pairs_Å": {"Na–Na": 3.63}, "lowest_mixture_of_other_formulas": [{"formula": "Na2NpCl6", "space_group": "P4_2/mnm", "share_of_atoms": 0.75, "formation_energy_eV_per_atom": -2.111, "structure_is_from": "Alexandria"}, {"formula": "LiCl", "space_group": "Fm-3m", "share_of_atoms": 0.167, "formation_energy_eV_per_atom": -2.059, "structure_is_from": "the Materials Project"}, {"formula": "Cl2", "share_of_atoms": 0.083}], "energy_above_that_mixture_meV_per_atom": 102}, "structure": {"cell": {"a": 6.155, "b": 8.303, "c": 6.45, "beta": 95.74}, "sites": [["Na", "2i", 0, 0.2187, 0], ["Li", "1g", 0.5, 0, 0.5], ["Np", "1h", 0.5, 0.5, 0.5], ["Cl", "2m", 0.2441, 0, 0.2146], ["Cl", "2n", 0.2302, 0.5, 0.1721], ["Cl", "4o", 0.2781, 0.2846, 0.6548]], "relaxed_in": "r²SCAN+U (U = 1 eV on Np)", "before_relaxation": {"source": "a calculated one from the Alexandria database", "space_group": "P2/m", "cell": {"a": 6.364, "b": 8.551, "c": 6.552, "beta": 97.77}, "sites": [["Na", "2i", 0, 0.2156, 0], ["Li", "1g", 0.5, 0, 0.5], ["Np", "1h", 0.5, 0.5, 0.5], ["Cl", "2m", 0.2359, 0, 0.2215], ["Cl", "2n", 0.2182, 0.5, 0.1832], ["Cl", "4o", 0.2994, 0.2905, 0.6624]]}}, "notes_on_the_results": {"notes": ["Another state ties with parallel spins, which are shown by convention.", "The lowest orders that were compared lie within 1 meV per magnetic atom of each other, so in this method the crystal would order only below about 10 K, if at all, unless other pairs of spins couple more strongly.", "Through its 6 Cl, Na shares edges with 2 Na, and corners with 4 Li and 4 Np. Through its 6 Cl, Li shares edges with 2 Np, and corners with 8 Na. Through its 6 Cl, Np shares edges with 2 Li, and corners with 8 Na.", "The magnetic order is undecided, since the lowest states are too close to rank with confidence.", "The gap depends on the order: in r²SCAN+U and on the same k-points, another state, with opposed spins and no net moment, has a gap that is 0.06 eV wider.", "Occupations of the f shells' natural orbitals, out of 1 for each spin, with U = 1 eV on Np: Np, majority 1.00 × 2, 0.40, 0.32, 0.17, 0.12, 0.09 and minority 0.16, 0.15 × 2, 0.08, 0.07, 0.04, 0.00. These 5f orbitals are found without spin–orbit coupling, which would mix them, so the real states are combinations of them.", "The electrons with a U may settle in several states, and this is the lowest that a search found in this cell.", "The band gap is indirect, from the zone-boundary point k = (0.5, 0.5, −0.5) to the zone-boundary point k = (0, 0.5, 0). Both edges of the gap belong to the majority spin. The least direct gap within one spin lies at the zone-boundary point k = (0.5, 0.5, −0.5). Here k is in the reciprocal axes of the conventional cell.", "Spin–orbit coupling changes the gap by at most a third, and on average narrows the direct gaps by under a third of the least one, so the bands are taken not to be inverted by it."]}, "run_times": {"relaxation_and_ground_state": ["The learned potential PET-OMat, first guess at the structure, which DFT may not use (12 atoms): 7 s on 4 vCPUs (AMD EPYC).", "r²SCAN+U single point, 12 runs (12 atoms): from 11 s (36 k-points, light settings) to 1.8 min (36 k-points, spin-polarised) on 4 vCPUs, summing to 6.3 min.", "r²SCAN+U single point, 10 runs (spin-polarised): from 10 s (24 atoms, 3×3×3 k-mesh, light settings) to 71 s (12 atoms, 128 k-points) on 16 vCPUs, summing to 5.6 min.", "r²SCAN+U search for the lowest filling of the orbitals, 2 runs (12 atoms, 8 k-points, spin-polarised, light settings): 28 to 40 s each on 4 vCPUs.", "r²SCAN+U relaxation (12 atoms, 60 k-points, spin-polarised, 12 steps): 4.8 min on 16 vCPUs (Intel Xeon).", "r²SCAN+U single point with band energies, 4 runs (12 atoms, spin-polarised): from 12 s (36 k-points, bands at 16 k-points) to 62 s (128 k-points, bands at 147 k-points) on 16 vCPUs, summing to 2.0 min.", "r²SCAN+U+SOC single point with band energies, 2 runs (12 atoms, 36 k-points): 2.5 min (bands at 16 k-points) and 8.3 min (with a search for the band edges over many further k-points) on 16 vCPUs (Intel Xeon).", "Together these used 6.7 vCPU-hours."]}}